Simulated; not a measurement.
{"formula": "Pb3(AsO4)2", "space_group": "P2_1/c", "property": "effective masses", "method": {"name": "r²SCAN without spin–orbit coupling or phonons, as the bare bands' conductivity masses, averaged over each edge's carriers at 300 K", "program": "The DFT code and BoltzTraP2 26.3.1", "known_error": "Without spin–orbit coupling, masses in compounds of Tl, Pb, Bi, Po or At can be far off, and in our tests on two lead chalcogenides were about four times the measured ones or more."}, "notes": ["A carrier's mass is the harmonic mean over directions.", "The distance to the next band is the least at one k-point, among the states within 0.1 eV of the edge.", "Spin–orbit coupling on its heavy atoms can change the masses markedly.", "Values are capped at 50 mₑ. A heavier mass is only rough, and the interpolation's noise can make it far too light.", "Coordinates of k are in the reciprocal axes of the conventional cell.", "The remaining notes are on the crystal's structure and ground state.", "The gap in r²SCAN is typically 20 to 30% too narrow, by our tests.", "With spin–orbit coupling a gap in r²SCAN is usually too narrow, so it needn't be nearer the real one than the gap without."], "values": {"electron_mass_mₑ": 1.9, "electron_masses_by_direction_mₑ": {"along b": 0.95, "at 11° from c": 3.0, "at 11° from the normal to the bc plane": 5.9}, "electron_density_of_states_mass_mₑ": 7.0, "effective_density_of_conduction_states_at_300_K_per_cm3": 4.6e+20, "conduction_bottom_at": "near k = (0.5, 0.41, 0)", "distance_to_the_next_conduction_band_eV": 0.0, "hole_mass_mₑ": 2.5, "hole_masses_by_direction_mₑ": {"along b": 1.2, "along a": 2.7, "normal to the ab plane": "over 50"}, "hole_density_of_states_mass_mₑ": 5.8, "effective_density_of_valence_states_at_300_K_per_cm3": 3.5e+20, "valence_top_at": "zone-boundary point k = (0.5, 0.5, 0)", "distance_to_the_next_valence_band_eV": 0.0}, "structure": {"cell": {"a": 7.511, "b": 6.221, "c": 9.434, "beta": 114.78}, "sites": [["Pb", "2a", 0, 0, 0], ["Pb", "4e", 0.3776, 0.0882, 0.7873], ["As", "4e", 0.2028, 0.5181, 0.9026], ["O", "4e", 0.0359, 0.0354, 0.7203], ["O", "4e", 0.255, 0.201, 0.5233], ["O", "4e", 0.2799, 0.7378, 0.0162], ["O", "4e", 0.3195, 0.0306, 0.2844]], "relaxed_in": "r²SCAN", "starting_structure": "a measured one from the Crystallography Open Database"}, "ground_state": {"method": "r²SCAN", "program": "dft", "energy_above_hull_meV_per_atom": 0, "magnetic_order": "none"}, "notes_on_the_results": {"notes": ["Holes, whose edge lies at the zone-boundary point k = (0.5, 0.5, 0): 1.20 mₑ along b, 2.70 along a and 62 normal to the ab plane, with a harmonic mean of 2.47. Their density-of-states mass, with all bands and valleys, is 5.81 mₑ. Two bands meet at the edge."]}, "run_times": {"this_property": ["r²SCAN single point with band energies, 6 runs (26 atoms, 24 k-points): from 16 s (bands at 46 k-points) to 40 s (bands at 320 k-points) on 16 vCPUs (AMD EPYC), summing to 3.0 min.", "r²SCAN single point with band energies (26 atoms, 24 k-points, bands at 2 k-points): 12 s on 4 vCPUs (AMD EPYC).", "BoltzTraP2, band interpolation and Boltzmann transport (26 atoms, 8 bands, 801 irreducible k-points): 24 s on 4 vCPUs (Intel Xeon).", "Together these used 50 vCPU-minutes."]}}